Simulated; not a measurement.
{"title": "First ligand exchange, on hydroxylated monoclinic HfO₂(-111), with 2.3 terminal OH and 2.3 bridging OH per nm²: SiMe₃Cl binds at O–H and loses Cl as HCl", "sort": "first ligand exchange", "process": "Steps of this sort occur in an inhibitor's adsorption for area-selective deposition. These molecules and this surface are one of many combinations that were calculated for comparison, and need not be a working process.", "equation": "O–H* + SiMe₃Cl → O–SiMe₃* + HCl", "notation": "A star marks what is bound to the surface. Me is methyl.", "surface": "hydroxylated monoclinic HfO₂(-111), with 2.3 terminal OH and 2.3 bridging OH per nm²", "molecules": ["SiMe₃Cl, chlorotrimethylsilane", "HCl, hydrogen chloride"], "series": [{"series": "on several surfaces: SiMe₃Cl binds at X–H and loses Cl as HCl", "what_changes": "the surface", "here": "hydroxylated monoclinic HfO₂(-111), with 2.3 terminal OH and 2.3 bridging OH per nm²"}, {"series": "on hydroxylated monoclinic HfO₂(-111), with 2.3 terminal OH and 2.3 bridging OH per nm²: SiMe₃L binds at O–H and loses L as HL", "what_changes": "the ligand L", "here": "Cl"}, {"series": "on hydroxylated monoclinic HfO₂(-111), with 2.3 terminal OH and 2.3 bridging OH per nm²: a precursor of Si binds at O–H and loses Cl as HCl", "what_changes": "the rest of the precursor", "here": "SiMe₃Cl"}], "method": {"slab": "The slab was cut from the bulk crystal, with 3 trilayers, of which the lowest is held. Water was split on it, at places that were sought with the learned potential PET-MAD and ranked in r²SCAN+rVV10. Its back has the same ending, which is held too. The cell has r²SCAN+rVV10's own lattice constants. A terminal OH can lean over to bridge two Hf at almost no change of energy, so an adsorbate can move it. On the like face of ZrO₂ every OH is bridging. For this record DFT relaxed all but the 45 held atoms of the slab's 126 (Hf₃₆H₁₂O₇₈), in a periodic cell of 11.87 by 12.09 Å at 114° (1.31 nm²) that is 27.5 Å high.", "dft": "Plane-wave PAW DFT in our DFT code, with a cutoff of 540 eV (around which the plane waves fade out), the Γ point alone, Gaussian smearing of 0.01 eV and a dipole correction. Each gas is one molecule in a box, at the same cutoff. Structures were converged on r²SCAN+rVV10's own forces, to 0.03 eV/Å unless a doubt says otherwise, by our optimiser, in which a learned potential only chooses the next point. Each energy is then a single point with a search for lower electronic states, magnetic ones included. The values in HSE06-D3(BJ), rev-vdW-DF2, RPBE and ωB97M-V are such single points on r²SCAN+rVV10's structures, and not those methods' own minima or saddles. RPBE has no dispersion term, so can put a state that dispersion binds, as it does a large adsorbed molecule, far too high.", "search": "Paths were searched with the potential PET-MAD (PET-MAD-S 1.6, learned from r²SCAN without spin), with D3(BJ) added. From 8 choices of reacting atoms it relaxed 224 poses with the bonds half made, tried to climb from 38 of them to saddles, and drove the bonds from 20 other starts, and found 8 paths, repeats included. The choices were of these sorts: at an OH bonded to one Hf, with that group's own hydrogen; at an OH bonded to two Hf, with that group's own hydrogen; at an OH bonded to two Hf, with the proton of a neighbour, an OH bonded to one Hf; at an OH bonded to one Hf, with the proton of a neighbour, an OH bonded to two Hf; at an O atom bonded to three Hf, with the proton of a neighbour, an OH bonded to two Hf; at an O atom bonded to three Hf, with the proton of a neighbour, an OH bonded to one Hf. A second learned potential made 174 further searches for saddles and relaxed 200 poses of the adsorbed gas. The path that is given began as the second potential's proposal. 5 of the lowest paths were then tried in DFT. The record gives one that runs downhill from the gas if there is one, and otherwise the lowest, preferring those without side reactions. Each saddle has a negative curvature in DFT, and was followed down on both sides. A lower path, or another reaction altogether, may exist. Any barrier between the gas and the path's start wasn't searched for in DFT.", "zero_point_terms": "They are harmonic, from the vibrations of 12 atoms at and around the reacting bonds, with all the others held. Each is for r²SCAN+rVV10's own states, and needn't suit a method whose value is between others. None is given for a value whose free molecule isn't wholly among those atoms. ", "warnings": "The optimiser's points go through the program's interface for dynamics, which can warn of a trajectory's energy whenever the search jumps to an unrelated structure. A real change of electronic state at a given structure shows against its single point, and is then listed as a doubt."}, "known_errors": ["This sort of step missed our check against measurements. Against 4 measured apparent activation energies, of silanes with silica's OH and of water with Al–CH₃, with zero-point terms added, r²SCAN+rVV10 was off by 0.27 eV on average (31% of their mean size), and too low in 2. On the same structures the error was 0.26 eV (30%) in HSE06-D3(BJ), 0.28 eV (33%) in rev-vdW-DF2, 0.48 eV (56%) in RPBE. Of 5 differences over 0.3 eV between those cases, r²SCAN+rVV10 had the right sign in 3, and was off by 0.45 eV (55%) on average. One reference was measured in supercritical CO₂, and one is our slope through two measured rates. No barrier of a metal precursor, or on a nitride, was checked. As a rough test of energies, one molecule's ligand exchanges in r²SCAN+rVV10 released this share of a whole cycle's measured heat, which includes the film's condensation: 72% for Al₂O₃.", "In 97 random steps of this kind, searched with one potential, a second search with twice the tries found a path more than 0.1 eV lower, or one with no barrier, in 16, where barriers averaged 0.9 eV. Three slower ones hadn't ended, and neither search can find a mechanism that wasn't among its routes.", "On our structures, mostly of non-metals, VASP's single points repeated 133 of r²SCAN+rVV10's barriers to 0.008 eV on average (1% of their mean size), and 159 reaction energies to 0.012 eV (1%). A finer k-mesh moved such values by under 0.01 eV on average (under 1%), and by 0.17 eV at most.", "Energies are electronic ones, extrapolated to no smearing, with no zero-point, thermal or entropy terms and no spin–orbit coupling. They hold for this slab and coverage, and the slab's size wasn't varied for this case."], "doubts": ["Some of these results are doubtful; see the notes after them."], "reacting_bonds": {"site_and_mechanism": "at an OH bonded to one Hf, with the proton of a neighbour, an OH bonded to two Hf", "bonds_to_form": ["H118–Cl140", "Si127–O121"], "bonds_to_break": ["O115–H118", "Si127–Cl140"], "pairs_that_the_search_drew_together": ["H124–O115"], "bonds_free_to_break_or_stay": ["O121–H124"]}, "outcome": "Three saddles were found on the path. The path's largest rise is from intermediate 2 to the products apart.", "values": [{"quantity": "barrier", "definition": "The energy of saddle 2 less that of intermediate 1. It's the path's largest rise from a minimum to a later saddle. In RPBE, another of the path's saddles or minima gives a larger value, which is the one given.", "eV": {"r²SCAN+rVV10": 1.11, "HSE06-D3(BJ)": 1.08, "rev-vdW-DF2": 1.01, "RPBE": 0.98, "ωB97M-V": 1.19}, "agreement": "The slab's 4 methods with dispersion span 0.18 eV, or 16% of r²SCAN+rVV10's value.", "zero_point_term_to_add_eV": {"r²SCAN+rVV10": -0.08}}, {"quantity": "saddle's energy from the gas", "definition": "The energy of saddle 1 less that of the reactants apart. It's negative where the saddle lies below the gas's level.", "eV": null}, {"quantity": "reverse barrier, out of an earlier well", "definition": "The energy of saddle 1 less that of intermediate 2. It's the largest such rise on the way back from the path's end. Intermediate 2 comes before the step's own change is complete, and from the path's end back to it the largest rise is only 0.07 eV in r²SCAN+rVV10.", "eV": {"r²SCAN+rVV10": 1.65, "HSE06-D3(BJ)": 1.65, "rev-vdW-DF2": 1.55, "RPBE": 1.4, "ωB97M-V": 1.7}, "agreement": "The slab's 4 methods with dispersion span 0.15 eV, or 9% of r²SCAN+rVV10's value.", "zero_point_term_to_add_eV": {"r²SCAN+rVV10": -0.03}}, {"quantity": "largest rise", "definition": "Each method's own largest rise from one state to a later one, between the reactants and the products, among the states that it calculated. In r²SCAN+rVV10 it's from intermediate 2 to the products apart.", "eV": {"r²SCAN+rVV10": 1.25, "HSE06-D3(BJ)": 1.27, "rev-vdW-DF2": 1.08, "RPBE": 1.28, "ωB97M-V": 1.26}, "agreement": "The slab's 4 methods with dispersion span 0.19 eV, or 15% of r²SCAN+rVV10's value.", "zero_point_term_to_add_eV": {"r²SCAN+rVV10": -0.16}}, {"quantity": "adsorption energy", "definition": "The energy of the adsorbed complex less that of the reactants apart. It's negative where the gas binds, before it reacts. Only places near the reacting sites were searched.", "eV": {"r²SCAN+rVV10": -0.85, "HSE06-D3(BJ)": -0.95, "rev-vdW-DF2": -0.68, "RPBE": 0.31, "ωB97M-V": -0.9}, "agreement": "The slab's 4 methods with dispersion agree on the sign, and span 0.27 eV, or 32% of r²SCAN+rVV10's value. RPBE, without dispersion, has the opposite sign to r²SCAN+rVV10."}, {"quantity": "reaction energy", "definition": "The energy of the products apart less that of the reactants apart. It's negative where the step releases energy. The surface after was relaxed from this path's end, and may not be in its lowest form.", "eV": {"r²SCAN+rVV10": -0.36, "HSE06-D3(BJ)": -0.5, "rev-vdW-DF2": -0.26, "RPBE": 0.39, "ωB97M-V": -0.45}, "agreement": "The slab's 4 methods with dispersion agree on the sign, and span 0.24 eV, or 67% of r²SCAN+rVV10's value. RPBE, without dispersion, has the opposite sign to r²SCAN+rVV10."}, {"quantity": "reaction energy before anything leaves", "definition": "The energy of the path's end less that of the reactants apart.", "eV": {"r²SCAN+rVV10": -0.97, "HSE06-D3(BJ)": -1.1, "rev-vdW-DF2": -0.77, "RPBE": 0.4, "ωB97M-V": -1.04}, "agreement": "The slab's 4 methods with dispersion agree on the sign, and span 0.33 eV, or 34% of r²SCAN+rVV10's value. RPBE, without dispersion, has the opposite sign to r²SCAN+rVV10."}, {"quantity": "desorption energy of what leaves", "definition": "The energy of the products apart less that of the path's end. It includes the surface's relaxation afterwards, and no barrier to it was searched for.", "eV": {"r²SCAN+rVV10": 0.61, "HSE06-D3(BJ)": 0.6, "rev-vdW-DF2": 0.51, "RPBE": -0.01, "ωB97M-V": 0.59}, "agreement": "The slab's 4 methods with dispersion agree on the sign, and span 0.10 eV, or 16% of r²SCAN+rVV10's value.", "zero_point_term_to_add_eV": {"r²SCAN+rVV10": -0.06}}], "rate_constants": {"about": "log₁₀ of rates in s⁻¹ over one saddle at one site, by harmonic transition-state theory. Each takes its method's energies, and r²SCAN+rVV10's quantum vibrations of the atoms that the zero-point terms cover, with those under 50 cm⁻¹ raised to that. The spread is that of the methods with dispersion. It isn't the whole error, since tunnelling, other paths, anharmonic motion and the other atoms' entropy are left out. None is given where a barrier is too low for the theory, or from a molecule that the method binds by under 3kT. They haven't been checked against measurements, and aren't rates of growth or etching.", "tables": [{"of": "From intermediate 1 over saddle 2. In RPBE another saddle or minimum gives a larger rise, so there the step is probably slower. Another stretch of the step rises by more than this barrier, so the whole step can be slower.", "rates": [{"celsius": 100, "log10_per_second": {"r²SCAN+rVV10": -0.9, "HSE06-D3(BJ)": -0.6, "rev-vdW-DF2": 0.4, "RPBE": 2.9, "ωB97M-V": -2.0}, "spread_in_decades": 2.4}, {"celsius": 200, "log10_per_second": {"r²SCAN+rVV10": 2.0, "HSE06-D3(BJ)": 2.3, "rev-vdW-DF2": 3.1, "RPBE": null, "ωB97M-V": 1.2}, "spread_in_decades": 1.9}, {"celsius": 300, "log10_per_second": {"r²SCAN+rVV10": 3.9, "HSE06-D3(BJ)": 4.2, "rev-vdW-DF2": 4.8, "RPBE": null, "ωB97M-V": 3.3}, "spread_in_decades": 1.5}, {"celsius": 400, "log10_per_second": {"r²SCAN+rVV10": 5.3, "HSE06-D3(BJ)": 5.5, "rev-vdW-DF2": 6.0, "RPBE": null, "ωB97M-V": 4.7}, "spread_in_decades": 1.3}]}]}, "notes": ["A separate search over sites and conformers found no product of this equation alone that lies more than 0.05 eV below this path's.", "The first search's path had its top at +0.03 eV from the reactants apart in r²SCAN+rVV10, and a saddle at which none of the step's bonds was clearly changing. So the search was repeated from another seed. That gave a path whose saddles and end reach +0.03 eV, and whose last energy, with any further reactions, is -0.36 eV. It was less sound or not clearly better, so this record gives the first. The first's last energy is -0.36 eV."], "states": {"about": "All of these are r²SCAN+rVV10's, unless a key names another method. An atom's number is its place in the cell, and a bonded neighbour is any atom within about 1.3 times the sum of the covalent radii, which at a saddle can be a mere contact. Energies count from the surface before the step, with any arriving gas far away. An imaginary wavenumber is from DFT's curvature along a direction that the optimiser's model gave, so its size is a lower limit. Stiff vibrations are the harmonic ones above 1300 cm⁻¹, of the atoms around the reacting bonds alone. A slab's gap and edges are those of the whole thin slab at its k-points, surface states and underside included, so they aren't the material's own. Where a molecule has no bound empty level, its LUMO is a state of its box. The dipole is the whole cell's, and is positive where its positive end is on top.", "in_order": [{"state": "the surface before the step", "is": "a minimum", "lengths_Å": {"O115–H118": 0.99, "H124–O115": 3.28, "O121–H124": 0.96}, "stiff_vibrations_per_cm": [3170, 3842], "bonded_neighbours_Å": {"O115": "H118 0.99, Hf108 2.12, Hf92 2.17", "H118": "O115 0.99", "O121": "H124 0.96, Hf97 2.03", "H124": "O121 0.96"}, "bader_charges_e": {"O115": -1.32, "H118": 0.63, "O121": -1.25, "H124": 0.57}, "gap_eV": {"r²SCAN+rVV10": 4.86, "HSE06-D3(BJ)": 5.98}, "band_edges_from_the_vacuum_eV": {"r²SCAN+rVV10": {"highest_filled": -7.01, "lowest_empty": -2.15}, "HSE06-D3(BJ)": {"highest_filled": -7.74, "lowest_empty": -1.76}}, "dipole_e_Å": 0.01}, {"state": "the arriving gas", "is": "a molecule of SiC₃H₉Cl", "lengths_Å": {"Si127–Cl140": 2.08}, "bonded_neighbours_Å": {"Si127": "C136 1.86, C132 1.86, C128 1.86, Cl140 2.08", "Cl140": "Si127 2.08"}, "bader_charges_e": {"Si127": 2.96, "Cl140": -0.81}, "homo_lumo_gap_eV": {"r²SCAN+rVV10": 7.09, "HSE06-D3(BJ)": 7.36}}, {"state": "the adsorbed complex", "is": "a minimum off the path, the lowest that was found with the gas whole, which may lie at another site", "energy_eV": -0.85, "lengths_Å": {"Si127–Cl140": 2.14, "Cl140–Hf108": 2.85, "H129–Hf102": 2.86}, "stiff_vibrations_per_cm": [3122, 3832], "bonded_neighbours_Å": {"Hf102": "O81 1.97, O104 2.11, O114 2.12, O110 2.12, O96 2.13, O90 2.25", "Hf108": "O82 2.03, O95 2.05, O87 2.14, O115 2.15, O110 2.17, O113 2.24, Cl140 2.85", "Si127": "C136 1.85, C128 1.85, C132 1.86, Cl140 2.14", "H129": "C128 1.09", "Cl140": "Si127 2.14, Hf108 2.85"}, "bader_charges_e": {"Hf102": 2.69, "Hf108": 2.73, "Si127": 2.93, "H129": 0.06, "Cl140": -0.78, "sum over the atoms from the gas": 0.04}, "gap_eV": {"r²SCAN+rVV10": 4.87, "HSE06-D3(BJ)": 5.98}, "dipole_e_Å": 0.51, "other_bonds_since_the_reactants": "Hf108–Cl140 formed"}, {"state": "the path's start", "is": "a minimum", "energy_eV": -0.82, "lengths_Å": {"H118–Cl140": 3.27, "Si127–O121": 3.88, "O115–H118": 0.99, "Si127–Cl140": 2.13, "H124–O115": 3.33, "O121–H124": 0.96}, "other_bonds_since_the_reactants": "Hf108–Cl140 formed"}, {"state": "saddle 1", "is": "a saddle", "energy_eV": 0.03, "lengths_Å": {"H118–Cl140": 2.1, "Si127–O121": 1.95, "O115–H118": 0.98, "Si127–Cl140": 2.34, "H124–O115": 4.06, "O121–H124": 0.97}, "angles_deg": {"O115–H118–Cl140": 177, "Si127–Cl140–H118": 103, "Cl140–Si127–O121": 78, "H124–O121–Si127": 103}, "imaginary_wavenumber_per_cm": 60, "stiff_vibrations_per_cm": [3377, 3655], "bonded_neighbours_Å": {"O115": "H118 0.98, Hf108 2.12, Hf92 2.14", "H118": "O115 0.98", "O121": "H124 0.97, Si127 1.95, Hf97 2.13", "H124": "O121 0.97", "Si127": "C136 1.87, C128 1.90, C132 1.90, O121 1.95, Cl140 2.34", "Cl140": "Si127 2.34"}, "bader_charges_e": {"O115": -1.32, "H118": 0.62, "O121": -1.37, "H124": 0.6, "Si127": 2.95, "Cl140": -0.77}, "gap_eV": {"r²SCAN+rVV10": 3.96, "HSE06-D3(BJ)": 4.9}, "dipole_e_Å": -0.29}, {"state": "intermediate 1", "is": "a minimum", "energy_eV": -1.59, "lengths_Å": {"H118–Cl140": 3.52, "Si127–O121": 1.71, "O115–H118": 0.97, "Si127–Cl140": 3.98, "H124–O115": 3.4, "O121–H124": 1.01}, "stiff_vibrations_per_cm": [2949, 3747], "bonded_neighbours_Å": {"O115": "H118 0.97, Hf108 2.15, Hf92 2.20", "H118": "O115 0.97", "O121": "H124 1.01, Si127 1.71, Hf97 2.26", "H124": "O121 1.01", "Si127": "O121 1.71, C136 1.85, C128 1.85, C132 1.86", "Cl140": "Hf100 2.56"}, "bader_charges_e": {"O115": -1.29, "H118": 0.59, "O121": -1.48, "H124": 0.62, "Si127": 3.03, "Cl140": -0.72}, "gap_eV": {"r²SCAN+rVV10": 4.43, "HSE06-D3(BJ)": 5.45}, "dipole_e_Å": 0.17, "other_bonds_since_the_reactants": "Hf100–Cl140 formed"}, {"state": "saddle 2", "is": "a saddle", "energy_eV": -0.48, "lengths_Å": {"H118–Cl140": 1.69, "Si127–O121": 1.71, "O115–H118": 1.08, "Si127–Cl140": 4.28, "H124–O115": 2.13, "O121–H124": 0.98}, "angles_deg": {"O115–H118–Cl140": 168, "Si127–Cl140–H118": 74, "Cl140–Si127–O121": 57, "H124–O121–Si127": 114}, "imaginary_wavenumber_per_cm": 70, "stiff_vibrations_per_cm": [1840, 3511], "bonded_neighbours_Å": {"O115": "H118 1.08, Hf108 2.07, Hf92 2.11", "H118": "O115 1.08, Cl140 1.69", "O121": "H124 0.98, Si127 1.71, Hf97 2.27", "H124": "O121 0.98", "Si127": "O121 1.71, C128 1.84, C136 1.85, C132 1.87", "Cl140": "H118 1.69"}, "bader_charges_e": {"O115": -1.33, "H118": 0.59, "O121": -1.47, "H124": 0.64, "Si127": 3.03, "Cl140": -0.76}, "gap_eV": {"r²SCAN+rVV10": 3.39, "HSE06-D3(BJ)": 4.36}, "dipole_e_Å": -0.35}, {"state": "intermediate 2", "is": "a minimum", "energy_eV": -1.61, "lengths_Å": {"H118–Cl140": 2.75, "Si127–O121": 1.7, "O115–H118": 0.97, "Si127–Cl140": 6.42, "H124–O115": 1.75, "O121–H124": 0.99}, "stiff_vibrations_per_cm": [3205, 3631], "bonded_neighbours_Å": {"O115": "H118 0.97, Hf108 2.18, Hf92 2.29", "H118": "O115 0.97", "O121": "H124 0.99, Si127 1.70, Hf97 2.26", "H124": "O121 0.99", "Si127": "O121 1.70, C136 1.85, C128 1.86, C132 1.87", "Cl140": "Hf102 2.51"}, "bader_charges_e": {"O115": -1.31, "H118": 0.61, "O121": -1.48, "H124": 0.65, "Si127": 3.04, "Cl140": -0.74}, "gap_eV": {"r²SCAN+rVV10": 4.3, "HSE06-D3(BJ)": 5.3}, "dipole_e_Å": 0.11, "other_bonds_since_the_reactants": "Hf102–Cl140 formed"}, {"state": "saddle 3", "is": "a saddle", "energy_eV": -0.9, "lengths_Å": {"H118–Cl140": 1.51, "Si127–O121": 1.63, "O115–H118": 1.33, "Si127–Cl140": 6.12, "H124–O115": 0.97, "O121–H124": 2.44}, "angles_deg": {"O115–H118–Cl140": 175, "Si127–Cl140–H118": 33, "Cl140–Si127–O121": 69, "H124–O121–Si127": 104}, "imaginary_wavenumber_per_cm": 408, "stiff_vibrations_per_cm": [3652], "bonded_neighbours_Å": {"O115": "H124 0.97, Hf108 2.26, Hf92 2.37", "H118": "Cl140 1.51", "O121": "Si127 1.63, Hf97 1.99", "H124": "O115 0.97", "Si127": "O121 1.63, C136 1.86, C128 1.87, C132 1.88", "Cl140": "H118 1.51, Hf102 2.91"}, "bader_charges_e": {"O115": -1.27, "H118": 0.52, "O121": -1.52, "H124": 0.61, "Si127": 3.06, "Cl140": -0.6}, "gap_eV": {"r²SCAN+rVV10": 4.43, "HSE06-D3(BJ)": 5.52}, "dipole_e_Å": -0.02, "other_bonds_since_the_reactants": "Hf102–Cl140 formed"}, {"state": "the path's end", "is": "a minimum", "energy_eV": -0.97, "lengths_Å": {"H118–Cl140": 1.31, "Si127–O121": 1.63, "O115–H118": 1.98, "Si127–Cl140": 6.33, "H124–O115": 0.98, "O121–H124": 2.12}, "stiff_vibrations_per_cm": [2519, 3560], "bonded_neighbours_Å": {"O115": "H124 0.98, Hf108 2.18, Hf92 2.26", "H118": "Cl140 1.31", "O121": "Si127 1.63, Hf97 2.00", "H124": "O115 0.98", "Si127": "O121 1.63, C136 1.87, C128 1.87, C132 1.88", "Cl140": "H118 1.31, Hf102 3.02"}, "bader_charges_e": {"O115": -1.31, "H118": 0.39, "O121": -1.53, "H124": 0.61, "Si127": 3.06, "Cl140": -0.39}, "gap_eV": {"r²SCAN+rVV10": 4.5, "HSE06-D3(BJ)": 5.59}, "dipole_e_Å": 0.09, "other_bonds_since_the_reactants": "Hf102–Cl140 formed"}, {"state": "the surface after the step", "is": "a minimum", "lengths_Å": {"Si127–O121": 1.63, "H124–O115": 0.98, "O121–H124": 1.96}, "stiff_vibrations_per_cm": [3494], "bonded_neighbours_Å": {"O115": "H124 0.98, Hf108 2.14, Hf92 2.19", "O121": "Si127 1.63, Hf97 2.00", "H124": "O115 0.98", "Si127": "O121 1.63, C128 1.86, C136 1.87, C132 1.88"}, "bader_charges_e": {"O115": -1.31, "O121": -1.53, "H124": 0.61, "Si127": 3.06}, "gap_eV": {"r²SCAN+rVV10": 4.53, "HSE06-D3(BJ)": 5.62}, "band_edges_from_the_vacuum_eV": {"r²SCAN+rVV10": {"highest_filled": -6.55, "lowest_empty": -2.03}, "HSE06-D3(BJ)": {"highest_filled": -7.25, "lowest_empty": -1.63}}, "dipole_e_Å": 0.11}, {"state": "the leaving gas", "is": "a molecule of HCl", "lengths_Å": {"H118–Cl140": 1.28}, "stiff_vibrations_per_cm": [2971], "bonded_neighbours_Å": {"H118": "Cl140 1.28", "Cl140": "H118 1.28"}, "bader_charges_e": {"H118": 0.29, "Cl140": -0.29}, "homo_lumo_gap_eV": {"r²SCAN+rVV10": 7.77, "HSE06-D3(BJ)": 8.29}}]}, "structures": {"about": "Positions in Å of the reacting groups and the atoms that hold them, with the vacuum along +z. The slab is periodic in its plane, so two bonded atoms may be printed a cell apart. The minima and saddles are r²SCAN+rVV10's.", "the path's start": "Hf92 7.74 5.36 14.50; Hf97 8.26 9.28 14.80; Hf102 4.49 3.21 14.81; Hf108 5.00 7.15 15.11; O115 6.75 6.37 16.09; H118 7.25 7.10 16.51; O121 8.02 8.71 16.77; H124 8.87 8.66 17.22; Si127 4.90 8.84 19.07; C128 3.43 9.20 20.13; H129 3.65 10.03 20.81; H130 2.58 9.49 19.51; H131 3.14 8.34 20.73; C132 5.31 10.26 17.95; H133 5.67 11.11 18.54; H134 6.13 9.97 17.28; H135 4.41 10.57 17.42; C136 6.39 8.25 20.01; H137 7.18 8.00 19.30; H138 6.76 9.04 20.67; H139 6.17 7.37 20.61; Cl140 4.30 7.16 17.91", "saddle 1": "Hf92 7.75 5.36 14.50; Hf97 8.27 9.35 14.75; Hf102 4.50 3.22 14.80; Hf108 5.02 7.15 15.06; O115 6.65 6.28 16.10; H118 7.15 6.68 16.85; O121 8.38 9.75 16.84; H124 9.21 9.29 17.03; Si127 7.45 9.69 18.56; C128 6.46 9.05 20.05; H129 5.96 9.90 20.53; H130 5.69 8.33 19.76; H131 7.10 8.57 20.79; C132 6.01 10.58 17.69; H133 5.41 11.12 18.43; H134 6.38 11.31 16.97; H135 5.34 9.83 17.26; C136 8.73 10.83 19.30; H137 8.95 11.67 18.63; H138 8.40 11.22 20.26; H139 9.67 10.29 19.47; Cl140 8.30 7.51 18.39", "saddle 2": "Hf92 7.73 5.36 14.51; Hf97 8.26 9.30 14.73; Hf102 4.50 3.21 14.81; Hf108 5.02 7.13 15.04; O115 6.67 6.36 16.04; H118 6.93 5.98 17.02; O121 7.96 8.84 16.93; H124 7.72 7.90 17.06; Si127 7.66 9.84 18.29; C128 7.63 8.79 19.81; H129 7.47 9.44 20.68; H130 6.84 8.04 19.78; H131 8.56 8.25 19.94; C132 6.01 10.68 18.00; H133 5.61 11.09 18.94; H134 6.10 11.52 17.31; H135 5.26 9.96 17.65; C136 9.06 11.06 18.31; H137 9.06 11.73 17.45; H138 8.99 11.69 19.20; H139 10.01 10.53 18.36; Cl140 7.64 5.57 18.50", "saddle 3": "Hf92 7.78 5.33 14.44; Hf97 8.26 9.29 14.84; Hf102 4.49 3.22 14.89; Hf108 4.94 7.18 14.95; O115 6.51 6.19 16.24; H118 5.97 5.19 16.92; O121 8.05 9.00 16.79; H124 7.03 6.79 16.80; Si127 7.55 9.67 18.19; C128 7.33 8.30 19.44; H129 7.07 8.68 20.43; H130 6.52 7.61 19.15; H131 8.24 7.71 19.54; C132 5.90 10.54 17.92; H133 5.46 10.87 18.87; H134 6.04 11.44 17.31; H135 5.17 9.86 17.47; C136 8.81 10.92 18.77; H137 8.92 11.72 18.02; H138 8.51 11.40 19.70; H139 9.78 10.46 18.92; Cl140 5.29 4.02 17.57", "the path's end": "Hf92 7.76 5.34 14.48; Hf97 8.26 9.29 14.82; Hf102 4.49 3.21 14.86; Hf108 4.98 7.16 14.99; O115 6.61 6.31 16.16; H118 5.80 4.82 17.18; O121 8.00 8.93 16.77; H124 7.14 7.00 16.60; Si127 7.58 9.65 18.17; C128 7.37 8.32 19.47; H129 7.10 8.74 20.44; H130 6.58 7.62 19.19; H131 8.29 7.75 19.60; C132 5.95 10.56 17.95; H133 5.55 10.92 18.90; H134 6.08 11.44 17.31; H135 5.17 9.90 17.53; C136 8.90 10.88 18.66; H137 8.99 11.67 17.91; H138 8.67 11.36 19.61; H139 9.87 10.38 18.76; Cl140 5.18 3.81 17.74"}, "notes_on_the_results": {"doubts": ["Another proposed path, which might be lower, came to nothing in DFT. It reacted in another way first.", "At saddle 2 none of the step's own bonds is clearly forming or breaking: each is either well beyond a bond's length or little changed by the unstable mode, in which Cl140 moves most. So it's either a very loose saddle or that of another motion on the way, such as a group's turning. Values that rest on it are this path's, and a better path may lie lower.", "The barrier counts from a well 0.74 eV below the whole adsorbed gas, in which a ligand has passed to the surface (Hf100–Cl140 formed). It isn't that of a direct exchange."]}, "run_times": ["search for the step's paths with the learned potential PET-MAD and D3(BJ), 2 runs (140 atoms): 6,518 to 13,273 s each on 16 vCPUs (AMD EPYC, Intel Xeon).", "first guesses at the step's saddles with the learned potential PET-MAD and D3(BJ), 2 runs (140 atoms): 459 to 929 s each on 16 vCPUs (AMD EPYC, Intel Xeon).", "searches for saddles and their ends with a learned potential, and not DFT, 6 runs (140 atoms): 29 to 633 s each on one shared H100.", "turning groups about their bonds, with no energies, 2 runs: 3 s each on 4 vCPUs (AMD EPYC).", "relaxations with a learned potential, and not DFT, 3 runs (138 to 140 atoms): 22 to 39 s each on one shared H100.", "checks of the proposed structures with the learned potential PET-MAD and D3(BJ), 3 runs (140 atoms): 55 to 388 s each on 8 vCPUs (AMD EPYC).", "r²SCAN+rVV10 relaxation in our DFT code, with the learned potential PET-MAD choosing the steps, 15 runs (126 to 140 atoms): 44 to 128 s each on 16 vCPUs (AMD EPYC).", "r²SCAN+rVV10 single point in our DFT code, with a search for lower electronic states, 26 runs (126 to 140 atoms): 99 to 278 s each on 16 vCPUs (AMD EPYC, Intel Xeon).", "r²SCAN+rVV10 relaxation of a molecule in our DFT code, with the learned potential PET-MAD choosing the steps, 3 runs (2 to 14 atoms): 17 to 19 s each on 8 vCPUs (AMD EPYC, Intel Xeon).", "r²SCAN+rVV10 single point of a molecule in our DFT code, with a search for lower electronic states, 3 runs (2 to 14 atoms): 18 to 25 s each on 8 vCPUs (AMD EPYC, Intel Xeon).", "r²SCAN+rVV10 search for saddles and their ends in our DFT code, with the learned potential PET-MAD choosing the steps, 2 runs (140 atoms): 8,790 to 11,140 s each on 16 vCPUs (AMD EPYC).", "search for the lowest product with the learned potential PET-MAD and D3(BJ) (140 atoms): 641 s on 16 vCPUs (AMD EPYC).", "rev-vdW-DF2 single point of a molecule in our DFT code, with a search for lower electronic states, 3 runs (2 to 14 atoms): 21 to 24 s each on 8 vCPUs (AMD EPYC, Intel Xeon).", "RPBE single point of a molecule in our DFT code, with a search for lower electronic states, 3 runs (2 to 14 atoms): 12 to 13 s each on 8 vCPUs (AMD EPYC, Intel Xeon).", "HSE06-D3(BJ) single point of a molecule in our DFT code, with a search for lower electronic states, 3 runs (2 to 14 atoms): 20 to 30 s each on 8 vCPUs (AMD EPYC, Intel Xeon).", "ωB97M-V single point of a molecule in our DFT code, with a search for lower electronic states, 3 runs (2 to 14 atoms): 56 to 75 s each on 8 vCPUs (AMD EPYC, Intel Xeon).", "rev-vdW-DF2 single point in our DFT code, with a search for lower electronic states (126 atoms): 54 s on 16 vCPUs (AMD EPYC).", "RPBE single point in our DFT code, with a search for lower electronic states (126 atoms): 48 s on 16 vCPUs (AMD EPYC).", "HSE06-D3(BJ) single point in our DFT code, with a search for lower electronic states (126 atoms): 24 s on one H200.", "ωB97M-V single point in our DFT code, with a search for lower electronic states (126 atoms): 51 s on one H200.", "rev-vdW-DF2 single points on 8 structures in our DFT code, with a search for lower electronic states (140 atoms): 673 s on 16 vCPUs (AMD EPYC).", "RPBE single points on 8 structures in our DFT code, with a search for lower electronic states (140 atoms): 728 s on 16 vCPUs (AMD EPYC).", "HSE06-D3(BJ) single points on 8 structures in our DFT code, with a search for lower electronic states (140 atoms): 174 s on one H200.", "ωB97M-V single points on 8 structures in our DFT code, with a search for lower electronic states (140 atoms): 431 s on one H200.", "r²SCAN+rVV10 force constants by finite differences in our DFT code, 15 runs (126 to 140 atoms): 317 to 1,945 s each on 16 vCPUs (AMD EPYC, Intel Xeon).", "r²SCAN+rVV10 force constants by finite differences in our DFT code, 4 runs (2 to 14 atoms): 46 to 308 s each on 8 vCPUs (AMD EPYC, Intel Xeon).", "rev-vdW-DF2 single points on 5 structures in our DFT code, with a search for lower electronic states (140 atoms): 482 s on 16 vCPUs (AMD EPYC).", "RPBE single points on 5 structures in our DFT code, with a search for lower electronic states (140 atoms): 377 s on 16 vCPUs (AMD EPYC).", "HSE06-D3(BJ) single points on 5 structures in our DFT code, with a search for lower electronic states (140 atoms): 103 s on one H200.", "ωB97M-V single points on 5 structures in our DFT code, with a search for lower electronic states (140 atoms): 289 s on one H200."]}